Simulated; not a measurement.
{"formula": "BaYCl5", "space_group": "C2/c", "property": "relaxed structure and formation energy", "method": {"name": "r²SCAN+rVV10", "program": "dft"}, "notes": ["A learned potential took the relaxation's first steps, and DFT finished it. No distortion of lower symmetry was looked for, except any that an order of spins or orbitals brings, so the crystal may be unstable against one.", "The hull is built from a list of measured and predicted phases of these elements, in the same method. Most of those were relaxed by a learned potential and then loosely by DFT, which in a few left the potential's cell as it was.", "In our tests the cohesive energies of 22 transition metals missed by 0.4 eV per atom on average, and a compound carries its elements' errors in proportion.", "A label such as Cl1 counts that element's sites, in the structure's order.", "The formation energy is relative to bcc Ba, hcp Y (ferromagnetic in r²SCAN+rVV10, unlike the real metal; the moments lower that metal by about 40 meV per Y atom) and Cl₂ molecules.", "The gap of a halide in r²SCAN+rVV10 is typically 25 to 35% too narrow, by our tests."], "caution": "Some of these results are doubtful; see the notes after them.", "structure": {"cell": {"a": 11.099, "b": 7.59, "c": 10.611, "beta": 111.57}, "sites": [["Ba", "4e", 0, 0.4842, 0.25], ["Y", "4a", 0, 0, 0], ["Cl", "4e", 0, 0.0609, 0.25], ["Cl", "8f", 0.1045, 0.3144, 1.022], ["Cl", "8f", 0.2169, 0.1559, 0.6313]], "relaxed_in": "r²SCAN+rVV10", "before_relaxation": {"source": "a calculated one from the Materials Project", "space_group": "C2/c", "cell": {"a": 12.464, "b": 8.828, "c": 10.477, "beta": 115.03}, "sites": [["Ba", "4e", 0, 0.4482, 0.25], ["Y", "4a", 0, 0, 0], ["Cl", "4e", 0, 0.0768, 0.25], ["Cl", "8f", 0.0122, 0.2992, 0.9724], ["Cl", "8f", 0.2303, 0.0204, 0.6193]]}}, "values": {"formation_energy_eV_per_atom": -2.764, "energy_above_hull_meV_per_atom": 97, "cohesive_energy_eV_per_atom": 4.64, "band_gap_eV": 4.66, "gap_is_direct": false, "least_direct_gap_eV": 4.69, "density_g_per_cm3": 3.22, "volume_Å3_per_atom": 29.69, "magnetic_order": "none", "dimensions_of_bonding": 3, "is_polar": false, "nearest_neighbours_Å": {"Y–Cl": 2.58, "Ba–Cl": 3.09}, "neighbours": {"Ba": "7 Cl at 3.09 to 3.30 Å", "Y": "6 Cl (2 at 2.58, 2 at 2.63 and 2 at 2.69 Å) [YCl₆ octahedron, angles 83 to 97°]", "Cl1": "2 Y at 2.69 Å (160° apart) and 1 Ba at 3.21 Å", "Cl2": "1 Y at 2.63 Å and 2 Ba at 3.09 and 3.30 Å", "Cl3": "1 Y at 2.58 Å and 1 Ba at 3.11 Å"}, "lowest_mixture_of_other_formulas": [{"formula": "Ba2YCl7", "space_group": "P2_1/c", "share_of_atoms": 0.714, "formation_energy_eV_per_atom": -2.919, "structure_is_from": "the Materials Project"}, {"formula": "YCl3", "space_group": "Cmcm", "share_of_atoms": 0.286, "formation_energy_eV_per_atom": -2.705, "structure_is_from": "our own calculations"}], "energy_above_that_mixture_meV_per_atom": 94}, "notes_on_the_results": {"notes": ["The crystal's relaxation moved far from the starting structure.", "Through its 7 Cl, Ba shares edges with 2 Ba and 2 Y, and corners with 4 Y. Through its 6 Cl, Y shares edges with 2 Ba, and corners with 4 Ba and 2 Y (Y–Cl–Y 160°).", "The crystal lies 97 meV per atom above another structure of this formula, one from the Materials Project in space group C2/c too but with its atoms arranged differently. That structure has a formation energy of −2.860 eV per atom and 25.2 Å³ per atom, and is listed with 14 atoms in its primitive cell. On its own mesh of k-points, that structure's gap is 4.5 eV in r²SCAN+rVV10.", "The YCl₃ in the mixture lies 29 meV per atom below a measured form, which is in space group C2/m (COD 1528118).", "No moments survive from a start with parallel spins.", "The band gap is indirect, from a point near k = (0.12, 0, 0.32) to the zone-boundary point k = (0.5, 0.5, 0). The least direct gap lies at the zone-boundary point k = (0.5, 0.5, 0). Here k is in the reciprocal axes of the conventional cell."], "on_the_method": {"known_error": "On compounds with a large volume per atom in our tests, it missed measured formation enthalpies by 0.06 eV per atom and volumes by 1.7% on average. Its competing phases and elements may have used any of our builds. Put on one zero, their energies agreed within 0.13 meV per atom in nine of ten, but about one magnetic run in fifty ended in another state."}}, "run_times": {"relaxation_and_ground_state": ["The learned potential PET-MAD, first guess at the structure, which DFT may not use (14 atoms): 7 s on 4 vCPUs (AMD EPYC).", "r²SCAN+rVV10 single point (14 atoms, 18 k-points, spin-polarised): 18 s on 4 vCPUs (Intel Xeon).", "r²SCAN+rVV10 single point (14 atoms, 96 k-points): 12 s on 16 vCPUs (Intel Xeon).", "r²SCAN+rVV10 relaxation, 2 runs (14 atoms): 7 s (30 k-points, 2 steps) and 11 s (18 k-points, 12 steps) on 16 vCPUs (Intel Xeon).", "r²SCAN+rVV10 single point with band energies, 3 runs (14 atoms, 30 k-points): from 5 s (bands at 30 k-points) to 20 s (bands at 80 k-points) on 16 vCPUs, summing to 35 s.", "Together these used 19 vCPU-minutes."]}}